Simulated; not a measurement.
{"property": "core-level binding energies and their shifts (XPS)", "surface": "hydroxylated monoclinic ZrO₂(-111), with 4.5 bridging OH per nm²", "species": "Si2H6 (disilane), adsorbed whole. 1 of its H is bonded to 1 Zr of the surface; 1 of its Si is bonded to 2 O of the surface. Within the slab 1 Zr–O bond opened.", "structure_from": "r²SCAN+rVV10 in our DFT code relaxed it, after a search with a learned potential. It's the lowest structure found in which the adsorbate stays whole, and its reactions, which may lead lower, weren't searched for. In that functional it lies at -0.83 eV from the clean slab and the free adsorbate.", "series": ["Core levels after adsorption of Si2H6 on hydroxylated crystalline oxides, changing the oxide", "Core levels after adsorption of Si2H6 on monoclinic ZrO₂(-111), changing how the surface is ended"], "slab": "The slab was cut from the bulk crystal, with 3 trilayers, of which the lowest is held. Water was split on it, at places that were sought with the learned potential PET-MAD and ranked in r²SCAN+rVV10. Its back has the same ending, which is held too. Here its cell has 18 H, 78 O, 36 Zr and 2 Si in all, on 1.33 nm², which makes 0.75 of the added species per nm². Every OH bridges two Zr, whereas half of those on the like face of HfO₂ are terminal, so the two differ in their sites as well as their cation.", "definition": "A binding energy is the energy that takes one electron out of that atom's core shell, with the other electrons relaxed and the nuclei held, as in the main line of an X-ray photoelectron spectrum (XPS). It counts from the clean face's vacuum level, with the substrate's own lines held where they are on the clean face, as spectra are aligned in practice. A measured spectrum counts from the sample's Fermi level, and so lies several eV lower, so it's the distances between the lines here, the substrate's included, that compare with one. A shift is this line less the other, so that a positive one is a higher binding energy. Its initial-state part is the change in the depth of the shell's Kohn–Sham level without a hole, and its final-state part is the rest, which is negative where the hole is better screened. Satellites, multiplets and vibrations are left out.", "method": "Plane-wave PAW DFT in VASP 6.6.1, in r²SCAN, HSE06 and PBEsol, all on that one structure, with a cutoff of 450 eV, real-space projectors, Gaussian smearing of 0.05 eV, the Γ point, and the Coulomb kernel cut off across the vacuum. The PAW files are H, O, Zr_sv and Si_GW. Each energy is the difference of two self-consistent total energies, with and without the hole (ΔSCF). The hole is spherical and has no spin, and the rest of the core is frozen. The runs have no spin. The electron leaves the slab. Our own classical correction turns the thin slab, with a hole in every cell, into a thick solid with one hole. It treats the hole as a charge in a layered dielectric (after Komsa and Pasquarello, Phys. Rev. Lett. 110, 095505, 2013), whose permittivity is the slab's own answer to a field in r²SCAN. With a hole the bands' fillings are held, with few or no empty bands, so VASP's warnings of too few bands and of their order are expected. The energy is minimised until a step gains under 3 meV, or for at most 16 steps (twice, if those still gain over 30), in PBEsol from the ground state's orbitals, and then in each other functional from the last one's. That aims at the state which grows out of the ground state, though where the hole pulls an empty level down, electrons can drift into it. Charges are Bader's, from critic2, and count the hole's own. They're only a rough guide to a shift, since a hole makes its atom's basin swell, and the border between two atoms of one element moves easily. So a species' gain of Bader electrons overstates what the hole draws from the slab, most of all where its atom is bonded to the surface. A bond here is a distance within about 0.4 Å of the sum of two covalent radii.", "scale": "The calculation gives only differences, so each functional is made to match one measured line of each element, which no shift depends on: Si 2p3/2 at 107.1 eV in SiH4 gas (our estimate from the 107.3 eV that Ozaki et al., 2016 give for Si 2p, which we take for the doublet's centre); O 1s at 539.9 eV in H2O gas (as given by Ozaki et al., 2016); Zr 3d5/2 at 178.8 eV from the Fermi level in zirconium (as given by the X-Ray Data Booklet), with HSE06 made to match r²SCAN on ZrCl4 gas instead. ", "known_errors": "Our lab check was on OH, water and small molecules on oxides, half of them on TiO₂. r²SCAN missed 14 measured shifts between two lines of one element in one sample by 0.30 eV on average, or 11% of their mean size (HSE06 by 0.31 eV and PBEsol by 0.29 eV), and by 1.1 at most, and had the right sign in 14 of the 14 of 0.2 eV or more. It missed 4 distances between lines of unlike elements by 0.34 eV on average, or 0.16% (HSE06 by 0.26 eV and PBEsol by 0.53 eV), and by 0.5 at most. That met our own marks. It had no case like this one, with such a species on this sort of substrate, so these values' errors may be larger. A transition metal's own line in a compound is less sure: r²SCAN missed 6 measured shifts of Ti, Cr, Fe and Co between gases by 0.45 eV on average, or 18% (HSE06 by 0.30 eV). The scale of Zr is set in a metallic crystal, and carries over to other materials less well. On such scales r²SCAN's binding energies of gases were off from measurements by -0.1 to +0.1 eV for Sn, -1.2 to -0.3 eV for Ti, -1.1 to -0.3 eV for Cr, +0.3 to +0.4 eV for Fe and +0.2 to +0.9 eV for Co (at most 0.3%), and no other element was tested. A distance between such a line and another element's has that error too, and shifts between like compounds should be surer. On the molecules by which we chose the PAW files, r²SCAN's shifts differed on average from those of all-electron PySCF, whose whole core relaxes, by 0.18 eV for Si (7%; 6 molecules; 0.11 eV in the final-state part alone), 0.03 eV for O (2%; 8 molecules; 0.05 eV in the final-state part alone) and 0.05 eV for Zr (2%; 4 molecules; 0.05 eV in the final-state part alone). In tests on a few insulators and semiconductors, a line moved by 0.03 eV on average and 0.16 at most with the holes twice as far apart, at the same coverage (21 holes, in PBEsol); by 0.03 eV on average and 0.10 at most with a thicker slab (9 holes, in PBEsol); by 0.01 eV on average and 0.08 at most with a finer k-mesh (15 holes, in PBEsol); by 0.03 eV on average and 0.13 at most with a cutoff of 600 eV and exact projectors (9 holes, in r²SCAN). Between our thin slabs of one compound, the distance of the substrate's own lines from each other varies by up to about 0.4 eV (0.7 in SrTiO₃). No shift of a surface species from a free molecule was checked against measurements, and such a one also has the error of the face's vacuum level. The lines are for this coverage, and include the field of the species in the other cells. In three PBEsol tests outside metals, a quarter of the coverage moved a line by 0.14 to 0.37 eV, or 14 to 27% of the species' change to the vacuum level. A line also depends on its structure: bonds 0.02 Å shorter moved one molecule's Hf 4f by 0.22 eV.", "substrate": {"about": "Its own lines are of a hole on one atom near the clean slab's middle, which is only 5 Å under its outermost atoms, moved by their initial-state shifts to the mean of that element's atoms there.", "binding_energy_eV": {"Zr 3d5/2": {"r²SCAN": 186.1, "HSE06": 186.12, "PBEsol": 185.78}, "O 1s": {"r²SCAN": 534.66, "HSE06": 534.63, "PBEsol": 534.83}}, "standard_deviation_of_those_atoms'_levels_in_r²SCAN_eV": {"Zr": 0.05, "O": 0.22}, "electronic_permittivity_in_the_slab's_middle_in_r²SCAN": 4.9, "change_of_the_vacuum_level_from_the_clean_face's_in_r²SCAN_eV": 0.55}, "lines": [{"line": "Si 2p3/2", "atom": "Si1", "which_is": "Si in Si2H6, bonded to 3 H and Si, and to 2 O of the surface", "atoms_like_it_with_itself": 1, "bond_lengths_ang": {"H": [1.51, 1.57, 1.67], "Si": [2.38], "surface O": [1.85, 1.88]}, "height_over_the_clean_face's_outermost_heavy_atom_ang": 0.9, "binding_energy_eV": {"r²SCAN": 104.96, "HSE06": 105.05, "PBEsol": 104.93}, "shifts": [{"from": "free Si2H6's Si bonded to 3 H and Si", "eV": {"r²SCAN": -1.62, "HSE06": -1.55, "PBEsol": -1.69}, "initial-state_part_in_r²SCAN_eV": 0.03, "final-state_part_in_r²SCAN_eV": -1.65}], "in_r²SCAN": {"bader_charge_without_and_with_the_hole_e": [2.66, 1.46], "species'_gain_of_bader_electrons_with_the_hole": 0.41, "correction_for_the_hole's_images_already_included_eV": 2.56}}, {"line": "Si 2p3/2", "atom": "Si2", "which_is": "Si in Si2H6, bonded to 3 H and Si", "atoms_like_it_with_itself": 1, "bond_lengths_ang": {"H": [1.49, 1.51, 1.51], "Si": [2.38]}, "height_over_the_clean_face's_outermost_heavy_atom_ang": 1.7, "binding_energy_eV": {"r²SCAN": 104.2, "HSE06": 104.26, "PBEsol": 104.27}, "shifts": [{"from": "free Si2H6's Si bonded to 3 H and Si", "eV": {"r²SCAN": -2.38, "HSE06": -2.34, "PBEsol": -2.35}, "initial-state_part_in_r²SCAN_eV": -0.84, "final-state_part_in_r²SCAN_eV": -1.54}], "in_r²SCAN": {"bader_charge_without_and_with_the_hole_e": [1.48, 0.86], "species'_gain_of_bader_electrons_with_the_hole": 0.22, "correction_for_the_hole's_images_already_included_eV": 2.63}}, {"line": "O 1s", "atom": "O3", "which_is": "surface O bonded to 3 Zr, and to Si of the species", "atoms_like_it_with_itself": 1, "bond_lengths_ang": {"Zr": [2.23, 2.27, 2.33], "species Si": [1.88]}, "height_over_the_clean_face's_outermost_heavy_atom_ang": -0.9, "binding_energy_eV": {"r²SCAN": 534.79, "HSE06": 534.79, "PBEsol": 534.96}, "shifts": [{"from": "the substrate's own line", "eV": {"r²SCAN": 0.13, "HSE06": 0.16, "PBEsol": 0.13}, "initial-state_part_in_r²SCAN_eV": 0.03, "final-state_part_in_r²SCAN_eV": 0.1}], "in_r²SCAN": {"bader_charge_without_and_with_the_hole_e": [-1.46, -0.9], "correction_for_the_hole's_images_already_included_eV": 2.36}}, {"line": "Zr 3d5/2", "atom": "Zr4", "which_is": "surface Zr bonded to H and 6 O", "atoms_like_it_with_itself": 1, "bond_lengths_ang": {"H": [2.04], "O": [2.07, 2.11, 2.15, 2.2, 2.2, 2.33]}, "height_over_the_clean_face's_outermost_heavy_atom_ang": -1.2, "binding_energy_eV": {"r²SCAN": 186.14, "HSE06": 186.16, "PBEsol": 185.8}, "shifts": [{"from": "the substrate's own line", "eV": {"r²SCAN": 0.03, "HSE06": 0.04, "PBEsol": 0.02}, "initial-state_part_in_r²SCAN_eV": 0.1, "final-state_part_in_r²SCAN_eV": -0.07}], "in_r²SCAN": {"bader_charge_without_and_with_the_hole_e": [2.62, 2.61], "correction_for_the_hole's_images_already_included_eV": 2.31}}, {"line": "O 1s", "atom": "O5", "which_is": "surface O bonded to H and Zr, and to Si of the species", "atoms_like_it_with_itself": 1, "bond_lengths_ang": {"H": [0.96], "Zr": [2.17], "species Si": [1.85]}, "height_over_the_clean_face's_outermost_heavy_atom_ang": 0.1, "binding_energy_eV": {"r²SCAN": 536.62, "HSE06": 536.58, "PBEsol": 536.64}, "shifts": [{"from": "the substrate's own line", "eV": {"r²SCAN": 1.96, "HSE06": 1.95, "PBEsol": 1.81}, "initial-state_part_in_r²SCAN_eV": 0.8, "final-state_part_in_r²SCAN_eV": 1.16}], "in_r²SCAN": {"bader_charge_without_and_with_the_hole_e": [-1.43, -0.89], "correction_for_the_hole's_images_already_included_eV": 2.43}}], "agreement_of_the_functionals": {"shifts_whose_sign_they_agree_on": 4, "shifts_whose_sign_they_disagree_on": 0, "other_shifts_within_0.1_eV_of_zero_in_one_or_more": 1, "their_mean_span": "0.08 eV, or 6% of the shifts' mean size"}, "clean_face's_top_atoms'_binding_energies_in_r²SCAN_eV": ["O bonded to H and 2 Zr, 0.0 Å deep: 535.68", "O bonded to H and 2 Zr, 0.3 Å deep: 536.22", "Zr bonded to 7 O, 1.2 Å deep: 186.55", "O bonded to 3 Zr, 1.2 Å deep: 534.07", "Zr bonded to 6 O, 1.7 Å deep: 185.88", "O bonded to 4 Zr, 2.6 Å deep: 534.58", "Zr bonded to 7 O, 2.0 Å deep: 186.24", "O bonded to 3 Zr, 1.8 Å deep: 534.34", "O bonded to 3 Zr, 2.8 Å deep: 534.17"], "structure": {"about": "In Å, with z along the outward normal. The atoms with lines are numbered, and the rest of the species and the slab's nearest atoms follow.", "cell_ang": [[11.97, 0.0, 0.0], [-4.981, 11.115, 0.0], [0.0, 0.0, 23.0]], "atoms": ["Si1 0.00 0.00 0.00", "Si2 1.66 -1.52 0.77", "O3 0.40 -0.32 -1.80", "Zr4 1.44 1.73 -2.15", "O5 -1.22 1.13 -0.80", "H 1.31 -2.23 2.03", "H 1.81 -2.64 -0.23", "H 3.09 -1.08 0.93", "H -1.04 -1.18 -0.04", "H 1.08 1.26 -0.19", "H -0.37 0.53 1.37", "H -1.80 1.62 -0.20", "H 3.20 0.43 -0.37", "O 2.44 0.86 -3.73", "O 2.85 3.31 -2.17", "H 4.52 -1.84 -0.44", "O 0.34 3.55 -1.81", "H -2.70 -2.42 -0.65", "Zr -1.65 0.14 -2.68", "O -0.31 1.70 -3.47", "O 3.20 0.73 -1.29", "Zr 0.94 -2.38 -2.49", "O 2.16 -4.16 -2.16", "O -1.15 -1.84 -3.24", "O -2.78 1.96 -2.83", "O 2.91 -1.75 -2.66", "O -0.33 -3.87 -1.84", "O 4.99 -2.52 -0.92", "O -3.24 -3.01 -1.19", "O -3.53 -0.43 -2.16", "Zr -1.46 3.54 -2.90", "Zr 1.60 5.06 -2.58", "Zr 4.10 -3.55 -2.63", "Zr 4.21 -0.16 -2.93", "O -2.61 4.31 -1.19"]}, "run_times": ["the ground state of a slab in VASP, in PBEsol and then r²SCAN and then HSE06, with its answer to a field (134 atoms): 3,155 s on 16 vCPUs (AMD EPYC).", "a core hole of a slab in VASP, in PBEsol and then r²SCAN and then HSE06, 5 runs (134 atoms): 1,650 to 2,841 s each on 16 vCPUs (AMD EPYC, Intel Xeon)."]}